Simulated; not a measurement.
{"formula": "Si0.967Nb0.033C", "space_group": "F-43m", "property": "random alloy", "of": {"alloy": "Si1-xNbxC", "x": 0.033}, "method": {"name": "r²SCAN on a special quasirandom cell of 60 atoms, at 0 K and without the entropy of mixing", "program": "The DFT code, and icet 4.0 for the arrangement", "known_error": "We have no test on such alloys, and in our tests on eight alloys of two metals, the mixing energy missed the measured or fitted one by 17 meV per atom on average, and by 48 in Cu–Au."}, "notes": ["In our tests two codes' mixing energies differed by up to 1.3 meV per atom, which here would be 0.08 eV in the interaction parameter.", "In our tests on metals, r²SCAN made strong magnets' moments 14% too large on average, and gave moments to many that have no magnetic order, which can also shift a mixing energy.", "The cell holds a single Nb atom, so it shows an isolated impurity and no clusters.", "The distances are means over each shared site's 4 nearest atoms."], "caution": "Some of these results are doubtful; see the notes after them.", "values": {"mixing_energy_meV_per_atom": 48.1, "interaction_parameter_eV_per_shared_site": 2.987, "formation_energy_eV_per_atom": -0.244, "net_spin_moment_μB_per_atom": 0.01, "mean_sizes_of_spin_moments_in_atomic_spheres_μB": {"Nb": 0.22}, "density_g_per_cm3": 3.35, "volume_Å3_per_atom": 10.47, "volume_above_vegards_law_percent": 0.2, "mean_nearest_neighbour_distances_Å": {"Si–C": 1.89, "Nb–C": 2.05}}, "structure": {"cell": {"a": 4.375}, "sites": [[{"Si": 0.967, "Nb": 0.033}, "4a", 0, 0, 0], ["C", "4c", 0.25, 0.25, 0.25]], "relaxed_in": "r²SCAN", "starting_structure": "one between the relaxed SiC and NbC, both begun in the structure of SiC, which is a measured one from the Crystallography Open Database"}, "ground_state": {"method": "r²SCAN", "program": "dft", "energy_above_hull_meV_per_atom": 67}, "notes_on_the_results": {"notes": ["The cell has no gap in r²SCAN, so HSE06 wasn't run.", "Among measured and predicted phases the hull is of SiC (P6_3mc), Nb6C5 (C2/m) and C, and lies 19 meV per atom below the end members in this structure, from which the mixing energy is taken.", "The mixing energy takes the end members on the cell's own k-points, and would be 48.1 meV per atom with them on their usual meshes. In our tests on small cells of metals, the k-points left errors of up to 4 meV per atom in the mixing energy.", "Neither end member was found to have moments, and the cell was started with parallel spins on Nb. Another cell, which was started without spin, gave a mixing energy of 48.4 meV per atom, at x = 0.0333. No other start was tried, so a lower state may exist.", "One atom has most of the cell's spin, so the net moment is an isolated impurity's, and tells of no order.", "The structure is the supercell's average, in SiC's symmetry, and the atoms lie up to 0.16 Å from its sites. A learned potential took the relaxation's first steps, and DFT finished it.", "The formation energy is relative to diamond Si, bcc Nb and graphite."]}, "run_times": {"this_property": ["r²SCAN single point, 2 runs (2 atoms): 6 s (12×12×12 k-mesh) and 9 s (432 k-points, spin-polarised) on 4 vCPUs (Intel Xeon).", "r²SCAN single point (2 atoms, 11,340 k-points): 18 s on 16 vCPUs (AMD EPYC).", "r²SCAN relaxation (2 atoms, 432 k-points, 4 steps): 5 s on 4 vCPUs (Intel Xeon).", "r²SCAN single point with band energies, 4 runs (2 atoms, 432 k-points): from 3 s (bands at 4 k-points) to 6 s (bands at 23 k-points) on 4 vCPUs (Intel Xeon), summing to 19 s.", "The learned potential PET-MAD, first guess at the structure, which DFT may not use (2 atoms): 13 s on 4 vCPUs (AMD EPYC).", "r²SCAN single point, 5 runs (2 atoms): from 5 s (7×7×7 k-mesh, spin-polarised) to 6 s (12×12×12 k-mesh, light settings) on 4 vCPUs (AMD EPYC), summing to 28 s.", "r²SCAN single point, 3 runs: from 23 s (2 atoms, 11,340 k-points) to 6.4 min (60 atoms, 378 k-points, spin-polarised) on 16 vCPUs (AMD EPYC), summing to 9.4 min.", "r²SCAN relaxation, 6 runs (2 atoms): from 6 s (11×11×11 k-mesh, 2 steps) to 13 s (15×15×15 k-mesh, spin-polarised, 4 steps) on 4 vCPUs (AMD EPYC), summing to 58 s.", "r²SCAN relaxation, 2 runs (60 atoms, 80 k-points): 66 s (4 steps) and 2.0 min (spin-polarised, 3 steps) on 16 vCPUs (AMD EPYC).", "r²SCAN single point with band energies (2 atoms, 12×12×12 k-mesh, bands at 232 k-points): 6 s on 4 vCPUs (AMD EPYC).", "The learned potential PET-OMat, relaxations of the shaken end members, with the choice of their supercell (60 atoms): 28 s on 4 vCPUs (AMD EPYC).", "icet and the learned potential PET-OMat, search for a special quasirandom structure, and its relaxation to start DFT from (60 atoms): 31 s on 4 vCPUs (AMD EPYC).", "r²SCAN relaxation, unconverged (60 atoms, 80 k-points, spin-polarised, 6 steps): 5.8 min on 16 vCPUs (AMD EPYC).", "Together these used 5.2 vCPU-hours.", "Its runs, timed or not, include those on its pure end members."]}}